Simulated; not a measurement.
{"film": "amorphous Ga₂O₃", "defect": "one added H", "method": "Plane-wave PAW DFT in VASP 6.6.1, with the potentials In_d, Ga_d_GW, Zn, O and H, at 450 eV, in a periodic amorphous cell of about 72 metal atoms, made self-consistent at the one k-point (¼, ¼, ¼). Each run begins with a rough one in PBEsol, which in a charged cell gives a BRMIX warning, as it starts from neutral atoms. Every run is a single point at a structure that r²SCAN relaxed in our DFT code, in a cell that a learned potential had quenched. A defect's structure is a minimum from a search about one site. It needn't be the lowest there, nor its charge the stable one. The cell has one defect for about 100 O, and a uniform background cancels any charge. Its O are matched to the perfect film's by the least movement, which also names any vacant site, and a distance from the defect is from the nearest of that site and its H. r²SCAN and LAK are meta-GGAs, and HSE06 is a screened hybrid. A hyperfine coupling, as ESR or ENDOR sees it, is between the cell's one unpaired electron and a nucleus, with the atoms at rest, scalar relativity and no spin–orbit coupling. It has an isotropic (Fermi contact) part and a dipolar one, and its principal values include both. The core's polarisation is included for O, and left out for the metals. The nuclear g-factors are 5.586 for ¹H, −0.758 for ¹⁷O, 1.231 for ¹¹⁵In, 1.344 for ⁶⁹Ga and 0.350 for ⁶⁷Zn, from PySCF's table. An atom's spin is that within its own sphere, so the atoms' spins add up to less than one, and H's small sphere holds only about 37% of a neutral H atom's. The spread is the share of the atoms over which the spin lies, by the participation ratio of their spins' sizes. The pattern's standard deviation is that in field of all the ESR lines together, resolved splittings included, from the couplings of all the cell's In, Ga and H, taken as those isotopes, over all directions, at a g of 2 and in a much greater field. It isn't one line's width, and where one nucleus gives most of it, ESR may see separate lines. In, Ga and Zn count as bonded to O within 2.65, 2.35 and 2.5 Å, and to H within 2.45, 2.2 and 2.25, and H to O within 1.3.", "film's_making": "The film is modelled by 8 cubic, periodic and stoichiometric cells of 180 atoms, with no surface and no hydrogen of their own. A learned potential cooled each from a melt, at 10 K/ps from 1,900 to 700 K, at no pressure. r²SCAN relaxed the cells to zero pressure, though a cube keeps a shear stress of about 1 GPa, and aged them: it put a vacancy (neutral, and +2) or a proton at each O, or a hydride beside each metal atom, relaxed, undid that and relaxed again, and kept any form that was over 0.04 eV lower with no O–O or metal–metal bond. A wider search can still find lower ones. A sputtered or ALD film isn't made so, and its structure may differ.", "known_errors": "Such a form is almost never the stable one, and many sites have none. Of about 2,100, 99% lay over the mean of the two neighbouring charges in HSE06, and a neutral H atom by 1.7 to 3.2 eV. In eight small radicals in r²SCAN, each element's largest principal values were on average within 3% of those of PySCF with all electrons. In another, whose spin lies in a p orbital of O, r²SCAN's isotropic part there was 50% too large, and HSE06's 4%. At a Zn with spin in its d shell, the core's term that is left out can exceed the isotropic coupling. In six defects' cells in r²SCAN, four k-points moved the largest isotropic coupling by at most 3%, though in three the gap closed, so a larger cell, which wasn't tried, might not hold the electron so. LAK's and HSE06's values are at r²SCAN's structure, and would differ at their own. No second code has repeated a film.", "lab_check": "Against the largest principal values at ten nuclei, of interstitial Zn in ZnSe, H in CaF₂, muonium in MgO and the radicals ZnH, GaO and InO, HSE06's median miss was 5%, with eight within 30%, which passes our bars of 15% and three quarters. r²SCAN's was 5%, and LAK's 6%. But the only Ga and In among them, in GaO and InO, were 46 and 68% too small in HSE06, 30 and 44% in r²SCAN, and 10 and 12% in LAK. We found no measured coupling of a vacancy, or in a film.", "series": "Hyperfine couplings: added H atoms in amorphous Ga₂O₃", "cell": {"name": "cell 3, site 165", "atoms_with_no_defect": "Ga72 O108", "side_Å": 12.74, "film's_density_g/cm³": 5.26}, "charge": "0", "hydrogen_is": "unbonded H", "atoms_within_4_Å_of_the_defect_or_described_below,_by_their_numbers_in_this_cell,_xyz_in_Å": "H 180: 0.00 0.00 0.00; O 147: -1.51 0.16 -1.71; O 138: 1.30 1.06 1.59; Ga 37: -0.63 -1.96 1.29; O 79: 0.08 2.23 -1.01; Ga 2: -0.45 1.24 2.06; O 146: 1.25 -1.92 1.07; Ga 50: -1.76 1.72 -0.57; O 93: -1.23 -0.49 2.21; O 179: -1.21 -2.35 -0.42; Ga 48: 0.05 0.58 -2.62; O 155: 1.82 0.19 -2.21; Ga 69: 2.40 -0.45 1.75; O 168: -1.59 2.37 1.17; Ga 36: 2.61 -1.25 -1.29; O 153: 3.37 -0.29 0.15; Ga 26: -2.42 -1.64 -1.72; O 80: 1.31 -2.46 -1.97; Ga 64: 1.31 3.42 -0.35; O 165: -3.52 1.27 -0.04; Ga 6: -0.26 -3.64 -1.52", "electrons": "one fewer than O²⁻, OH⁻, H⁻ and H₂ need, as with a neutral H atom or a hole on O", "spin's_spread": {"r²SCAN": 0.017, "LAK": 0.017, "HSE06": 0.015}, "atom_with_the_most_spin_in_its_sphere": {"r²SCAN": "H 180", "LAK": "H 180", "HSE06": "H 180"}, "nuclei,_which_are_any_H_and_the_atoms_with_the_most_spin_or_contact_density": [{"nucleus": "¹H of atom 180", "neighbours_(and_how_many_O_each_metal_has)": "no metal; nearest O at 2.28 and 2.31 Å", "spin_in_s,_p_and_d": {"r²SCAN": "0.342 0.001 0.000", "LAK": "0.347 0.001 0.000", "HSE06": "0.348 0.001 0.000"}, "isotropic_coupling_MHz": {"r²SCAN": 1308, "LAK": 1321, "HSE06": 1317}, "principal_values_MHz": {"r²SCAN": [1301, 1310, 1313], "LAK": [1314, 1322, 1326], "HSE06": [1311, 1319, 1323]}}, {"nucleus": "¹⁷O of atom 147", "neighbours_(and_how_many_O_each_metal_has)": "Ga at 1.85 Å (5 O), Ga at 1.95 Å (5 O), Ga at 2.02 Å (5 O); H at 2.28 Å", "from_the_defect_Å": 2.28, "moved_from_there_Å": 0.06, "spin_in_s,_p_and_d": {"r²SCAN": "0.004 0.066 0.000", "LAK": "0.004 0.072 0.000", "HSE06": "0.004 0.059 0.000"}, "isotropic_coupling_MHz": {"r²SCAN": -28.4, "LAK": -33.3, "HSE06": -26.1}, "principal_values_MHz": {"r²SCAN": [-14.6, -15.1, -55.6], "LAK": [-19.0, -19.9, -60.9], "HSE06": [-13.7, -14.0, -50.8]}}, {"nucleus": "¹⁷O of atom 138", "neighbours_(and_how_many_O_each_metal_has)": "Ga at 1.83 Å (4 O), Ga at 1.87 Å (5 O), Ga at 2.21 Å (5 O)", "from_the_defect_Å": 2.31, "in_the_perfect_film": "Ga at 1.82 Å (4 O), Ga at 1.86 Å (5 O), Ga at 2.28 Å (5 O)", "moved_from_there_Å": 0.09, "spin_in_s,_p_and_d": {"r²SCAN": "0.004 0.057 0.000", "LAK": "0.004 0.061 0.000", "HSE06": "0.004 0.051 0.000"}, "isotropic_coupling_MHz": {"r²SCAN": -32.2, "LAK": -36.0, "HSE06": -29.2}, "principal_values_MHz": {"r²SCAN": [-20.0, -20.8, -55.9], "LAK": [-23.7, -24.3, -60.0], "HSE06": [-18.1, -18.9, -50.6]}}, {"nucleus": "⁶⁹Ga of atom 2", "neighbours": "O at 1.83, 1.83, 1.88 and 1.90 Å; nearest metal Ga at 2.99 Å", "from_the_defect_Å": 2.45, "in_the_perfect_film": "O at 1.82, 1.83, 1.88 and 1.90 Å; nearest metal Ga at 2.98 Å", "moved_from_there_Å": 0.01, "spin_in_s,_p_and_d": {"r²SCAN": "-0.003 -0.005 0.001", "LAK": "-0.003 -0.005 0.001", "HSE06": "-0.003 -0.004 0.001"}, "isotropic_coupling_MHz": {"r²SCAN": -50.2, "LAK": -50.9, "HSE06": -48.6}, "principal_values_MHz": {"r²SCAN": [-49.3, -50.5, -50.7], "LAK": [-49.7, -51.1, -51.9], "HSE06": [-47.3, -49.0, -49.3]}}, {"nucleus": "⁶⁹Ga of atom 50", "neighbours": "O at 1.87, 1.89, 1.91, 1.95 and 1.96 Å; nearest metal Ga at 2.89 Å", "from_the_defect_Å": 2.53, "moved_from_there_Å": 0.01, "spin_in_s,_p_and_d": {"r²SCAN": "-0.002 -0.003 0.001", "LAK": "-0.002 -0.003 0.000", "HSE06": "-0.002 -0.003 0.001"}, "isotropic_coupling_MHz": {"r²SCAN": -35.3, "LAK": -34.4, "HSE06": -33.9}, "principal_values_MHz": {"r²SCAN": [-34.7, -35.1, -36.2], "LAK": [-33.5, -33.9, -35.7], "HSE06": [-33.1, -33.9, -34.8]}}, {"nucleus": "⁶⁹Ga of atom 37", "neighbours": "O at 1.84, 1.84, 1.87 and 1.89 Å; nearest metal Ga at 3.11 Å", "from_the_defect_Å": 2.43, "in_the_perfect_film": "O at 1.83, 1.84, 1.87 and 1.89 Å; nearest metal Ga at 3.10 Å", "moved_from_there_Å": 0.02, "spin_in_s,_p_and_d": {"r²SCAN": "-0.003 -0.003 0.003", "LAK": "-0.003 -0.004 0.002", "HSE06": "-0.003 -0.003 0.003"}, "isotropic_coupling_MHz": {"r²SCAN": -53.7, "LAK": -54.3, "HSE06": -51.1}, "principal_values_MHz": {"r²SCAN": [-51.2, -54.6, -55.4], "LAK": [-51.8, -55.3, -55.9], "HSE06": [-48.0, -52.3, -52.9]}}, {"nucleus": "⁶⁹Ga of atom 48", "neighbours": "O at 1.85, 1.86, 1.89, 1.95 and 2.31 Å; nearest metal Ga at 2.96 Å", "from_the_defect_Å": 2.68, "in_the_perfect_film": "O at 1.85, 1.86, 1.90, 1.97 and 2.24 Å; nearest metal Ga at 2.94 Å", "moved_from_there_Å": 0.05, "spin_in_s,_p_and_d": {"r²SCAN": "-0.001 -0.002 0.000", "LAK": "-0.002 -0.003 0.000", "HSE06": "-0.001 -0.002 0.000"}, "isotropic_coupling_MHz": {"r²SCAN": -25.9, "LAK": -28.4, "HSE06": -24.3}, "principal_values_MHz": {"r²SCAN": [-25.3, -25.8, -26.7], "LAK": [-27.5, -28.2, -29.6], "HSE06": [-23.8, -24.3, -24.9]}}], "ESR_pattern's_standard_deviation_mT": {"whole": {"r²SCAN": 23.7, "LAK": 23.9, "HSE06": 23.8}, "without_the_nucleus_that_adds_most": {"r²SCAN": 3.7, "LAK": 3.7, "HSE06": 3.5}}, "run_times": ["r²SCAN single point with spin, and hyperfine couplings, in VASP (181 atoms): 2,958 s on 16 vCPUs (AMD EPYC).", "LAK single point with spin, and hyperfine couplings, in VASP (181 atoms): 1,370 s on 16 vCPUs (AMD EPYC).", "HSE06 single point with spin, and hyperfine couplings, in VASP (181 atoms): 4,348 s on 32 vCPUs (AMD EPYC)."]}